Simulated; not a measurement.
{"formula": "Pd8PtZn2", "space_group": "C2/m", "property": "relaxed structure and formation energy", "method": {"name": "r²SCAN", "program": "dft", "known_error": "On alloys and other crystals with few anions or none in our tests, it missed measured formation enthalpies by 0.05 eV per atom and volumes by 1.5% on average. Its competing phases and elements may have used any of our builds. Put on one zero, their energies agreed within 0.13 meV per atom in nine of ten, but about one magnetic run in fifty ended in another state."}, "notes": ["A learned potential took the relaxation's first steps, and DFT finished it. No distortion of lower symmetry was looked for, except any that an order of spins or orbitals brings, so the crystal may be unstable against one.", "The values with spin–orbit coupling rest on a further run, with no atom moved. All the others leave it out.", "The hull is built from a list of measured and predicted phases of these elements, in the same method. Most of those were relaxed by a learned potential and then loosely by DFT, which in a few left the potential's cell as it was.", "In our tests the cohesive energies of 22 transition metals missed by 0.4 eV per atom on average, and a compound carries its elements' errors in proportion.", "The states at the Fermi level are averaged over about 0.1 eV.", "A label such as Pd1 counts that element's sites, in the structure's order.", "The formation energy is relative to fcc Pd (ferromagnetic in r²SCAN, unlike the real metal; the moments lower that metal by about 10 meV per Pd atom), fcc Pt and hcp Zn.", "Our list of phases has no other structure of this formula, so none was compared."], "structure": {"cell": {"a": 13.997, "b": 3.915, "c": 6.095, "beta": 105.2}, "sites": [["Pd", "4i", 0.091, 0, 0.4501], ["Pd", "4i", 0.1824, 0, 0.9114], ["Pd", "4i", 0.2723, 0, 0.3663], ["Pd", "4i", 0.4554, 0, 0.2649], ["Pt", "2a", 0, 0, 0], ["Zn", "4i", 0.3623, 0, 0.8165]], "relaxed_in": "r²SCAN", "before_relaxation": {"source": "a calculated one from the Alexandria database", "space_group": "C2/m", "cell": {"a": 14.133, "b": 3.955, "c": 6.16, "beta": 105.19}, "sites": [["Pd", "4i", 0.091, 0, 0.4503], ["Pd", "4i", 0.1822, 0, 0.9112], ["Pd", "4i", 0.2724, 0, 0.366], ["Pd", "4i", 0.4556, 0, 0.2658], ["Pt", "2a", 0, 0, 0], ["Zn", "4i", 0.3623, 0, 0.8167]]}}, "values": {"formation_energy_eV_per_atom": -0.264, "energy_above_hull_meV_per_atom": 13, "cohesive_energy_eV_per_atom": 4.03, "band_gap_eV": 0.0, "states_at_fermi_level_per_eV_per_atom": 1.08, "unenhanced_sommerfeld_coefficient_mJ_per_K2_per_mol_of_atoms": 2.54, "density_g_per_cm3": 12.13, "volume_Å3_per_atom": 14.65, "magnetic_order": "none", "formation_energy_with_spin_orbit_eV_per_atom": -0.261, "band_gap_with_spin_orbit_eV": 0.0, "states_at_fermi_level_with_spin_orbit_per_eV_per_atom": 1.07, "dimensions_of_bonding": 3, "is_polar": false, "nearest_neighbours_Å": {"Pd–Pt": 2.7, "Pd–Zn": 2.7}, "neighbours": {"Pd1": "1 Pt at 2.70 Å, 9 Pd at 2.72 to 2.80 Å and 2 Zn at 2.73 Å [cuboctahedron]", "Pd2": "3 Zn (1 at 2.73 and 2 at 2.74 Å), 8 Pd at 2.73 to 2.77 Å and 1 Pt at 2.74 Å [cuboctahedron]", "Pd3": "3 Zn (1 at 2.70 and 2 at 2.74 Å) and 9 Pd at 2.72 to 2.79 Å [cuboctahedron]", "Pd4": "2 Zn at 2.70 and 2.72 Å, 2 Pt at 2.71 Å and 8 Pd at 2.75 to 2.81 Å [cuboctahedron]", "Pt": "8 Pd (2 at 2.70, 4 at 2.71 and 2 at 2.74 Å) and 4 Zn at 2.77 Å [cuboctahedron]", "Zn": "10 Pd at 2.70 to 2.74 Å and 2 Pt at 2.77 Å [cuboctahedron]"}, "shortest_distances_of_other_pairs_Å": {"Pt–Pt": 3.91, "Zn–Zn": 3.91}, "lowest_mixture_of_other_formulas": [{"formula": "Pd6PtZn", "space_group": "Fm-3m", "share_of_atoms": 0.727, "formation_energy_eV_per_atom": -0.2, "structure_is_by_analogy": true}, {"formula": "Pd2Zn", "space_group": "Pnma", "share_of_atoms": 0.273, "formation_energy_eV_per_atom": -0.48, "structure_is_from": "the Materials Project"}], "energy_above_that_mixture_meV_per_atom": 13}, "notes_on_the_results": {"notes": ["The relaxed crystal is itself among the listed phases, one from Alexandria.", "No lower state came from starting with parallel or opposed spins."]}, "run_times": {"relaxation_and_ground_state": ["The learned potential PET-MAD, first guess at the structure, which DFT may not use (11 atoms): 9 s on 4 vCPUs (AMD EPYC).", "r²SCAN single point, 5 runs (11 atoms): from 18 s (200 k-points, light settings) to 38 s (72 k-points, spin-polarised) on 4 vCPUs (AMD EPYC), summing to 1.9 min.", "r²SCAN single point, 17 runs: from 9 s (11 atoms, 200 k-points, spin-polarised, light settings) to 41 s (22 atoms, 120 k-points, spin-polarised, light settings) on 16 vCPUs (AMD EPYC), summing to 5.4 min.", "r²SCAN relaxation, 2 runs (11 atoms): 11 s (240 k-points, 5 steps) and 20 s (600 k-points, 4 steps) on 16 vCPUs (AMD EPYC).", "r²SCAN single point with band energies (11 atoms, 336 k-points, bands at 404 k-points): 23 s on 16 vCPUs (AMD EPYC).", "r²SCAN single point with density of states (11 atoms, 135 k-points, 1,080-point k-mesh for the density of states): 12 s on 16 vCPUs (AMD EPYC).", "r²SCAN+SOC single point with density of states (11 atoms, 135 k-points, 1,080-point k-mesh for the density of states): 54 s on 16 vCPUs (AMD EPYC).", "Together these used 2.1 vCPU-hours."]}}